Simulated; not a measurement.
{"formula": "K3Tl3SnO8", "space_group": "R-3m", "property": "spin–orbit splittings at the band edges", "method": {"name": "r²SCAN with spin–orbit coupling", "program": "dft", "known_error": "In our tests on 11 semiconductors with no atom heavier than tellurium, r²SCAN's split-off energies were typically 5% under the measured ones (in Carrier and Wei, arXiv:cond-mat/0403409), while its gaps are usually too narrow, and its spin splittings have had only one test against measurement (Sakano et al., arXiv:1205.3005)."}, "notes": ["The bands, and so the gap, were made self-consistent with spin–orbit coupling, with no atom moved.", "The crystal has an inversion, which with time reversal keeps every level twofold, so no band's spins are split.", "Coordinates of k are in the reciprocal axes of the conventional cell.", "The remaining notes are on the crystal's structure and ground state.", "The gap of an oxide of Zn, Cd, In or tetravalent Sn in r²SCAN is often half the real one."], "structure": {"cell": {"a": 6.73, "c": 18.758}, "sites": [["K", "9d", 0.5, 0, 0.5], ["Tl", "9e", 0.5, 0, 0], ["Sn", "3a", 0, 0, 0], ["O", "6c", 0, 0, 0.2702], ["O", "18h", 0.1523, 0.8477, 0.0604]], "relaxed_in": "r²SCAN", "starting_structure": "a calculated one from the Alexandria database"}, "values": {"r²SCAN_gap_without_the_coupling_eV": 1.45, "r²SCAN_gap_with_the_coupling_eV": 1.45, "valence_top_at": "zone-boundary point k = (0, 0, 1.5)", "conduction_bottom_at": "Γ", "valence_spin_splitting_meV": 0, "valence_spin_splitting_coefficient_α_eV_Å": 0, "conduction_spin_splitting_meV": 0, "conduction_spin_splitting_coefficient_α_eV_Å": 0}, "ground_state": {"method": "r²SCAN", "program": "dft", "energy_above_hull_meV_per_atom": 1, "magnetic_order": "none"}, "notes_on_the_results": {"notes": ["Without the coupling, the valence edge at the zone-boundary point k = (0, 0, 1.5) has three levels within 66 meV. With it, the second pair of levels there lies 42 meV lower than the first, and the third 98 meV lower. The closest fit to one threefold level has a split-off energy of 63 meV. That doesn't count as a value, since without the coupling another level lies only 213 meV beyond them, and may be among those pairs.", "Without the coupling, the conduction edge isn't a threefold level that lies clear of the other bands, so it gets no split-off energy."]}, "run_times": {"this_property": ["r²SCAN+SOC single point with band energies (15 atoms, 50 k-points, with a search for the band edges over many further k-points): 9 s on 16 vCPUs (AMD EPYC)."]}}